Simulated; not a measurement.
{"formula": "KNaPu2Br8", "space_group": "P2/m", "property": "magnetic ground state among collinear orders", "method": {"name": "r²SCAN+rVV10", "program": "dft", "known_error": "On compounds of Ce, Yb and the actinides in our tests, it told rightly whether a magnet has a net moment or is an antiferromagnet in 29 of 41, and gave moments to 30 of 43 that have no magnetic order."}, "notes": ["The moments are spins alone, and a site's is that within a sphere whose radius is about 0.4 of its atom's shortest bond.", "The values with spin–orbit coupling rest on a further run, with no atom moved and the spins started along c. All the others leave it out. A small change in an actinide's spin doesn't show that the coupling matters little.", "A partly filled 5f shell has several states in r²SCAN, and a calculation can end in one that is up to 0.1 eV per atom above the lowest, with another gap and another ranking of the magnetic orders.", "The moments on plutonium are the spins alone, without the orbital moment, which opposes the spin and is usually as large or larger. The real moments on plutonium, and their order, may be quite different, or they may vanish. With five 5f electrons plutonium's real moment is about 1 μB at most, and with six it is zero, so a larger spin here doesn't mean a larger real moment.", "r²SCAN puts the filled 5f levels of plutonium too high and the empty ones too low, so the real gap may be much wider than r²SCAN's, as it was by 1.5 to 2 eV in our tests of three dioxides.", "With spin–orbit coupling a gap in r²SCAN+rVV10 is usually too narrow, so it needn't be nearer the real one than the gap without."], "caution": "Some of these results are doubtful; see the notes after them.", "structure": {"cell": {"a": 6.703, "b": 8.925, "c": 7.022, "beta": 92.59}, "sites": [["K", "1a", 0, 0, 0], ["Na", "1b", 0, 0.5, 0], ["Pu", "2l", 0.5, 0.2551, 0.5], ["Br", "2m", 0.2676, 0, 0.63], ["Br", "2n", 0.2616, 0.5, 0.6462], ["Br", "4o", 0.2597, 0.2684, 0.162]], "relaxed_in": "r²SCAN+rVV10", "starting_structure": "a calculated one from the Alexandria database"}, "values": {"magnetic_order": "antiferromagnetic", "kind_of_order_is_decided_in_this_method": true, "net_moment_μB_per_formula_unit": 0.0, "site_moments_μB": {"Pu": [4.78, -4.78]}, "with_spin_orbit": {"sizes_of_spin_moments_μB": {"Pu": 4.61}}, "without_it_on_the_same_k_points": {"sizes_of_spin_moments_μB": {"Pu": 4.78}}, "list_of_orders": [{"order": "the ground state's order (spins opposed in all of the Pu–Pu pairs at 4.37 Å, all at 4.55 Å, all at 6.70 Å and none at 7.02 Å)", "energy_meV_per_magnetic_atom": -0.9}, {"order": "spins opposed in all of the Pu–Pu pairs at 4.37 Å, all at 4.55 Å, none at 6.70 Å and all at 7.02 Å", "energy_meV_per_magnetic_atom": -0.8}, {"order": "spins opposed in all of the Pu–Pu pairs at 4.37 Å, all at 4.55 Å, all at 6.70 Å and all at 7.02 Å", "energy_meV_per_magnetic_atom": -0.5}, {"order": "spins opposed in all of the Pu–Pu pairs at 4.37 Å, all at 4.55 Å, none at 6.70 Å and none at 7.02 Å", "energy_meV_per_magnetic_atom": -0.5}, {"order": "parallel spins", "energy_meV_per_magnetic_atom": 0}]}, "ground_state": {"method": "r²SCAN+rVV10", "program": "dft", "energy_above_hull_meV_per_atom": 66}, "notes_on_the_results": {"notes": ["By their coarse meshes of k-points, the list's energies can be several meV off.", "The lowest orders that were compared lie within 1 meV per magnetic atom of each other, so in this method the crystal would order only below about 10 K, if at all, unless other pairs of spins couple more strongly.", "Spins are opposed in all of the Pu–Pu pairs at 4.37 Å and in all at 4.55 Å. The spins form alternating (120) layers, 3.7 Å apart.", "This is the lowest state found from 16 collinear starts. The list's distances and energies, per Pu, are from rougher runs with fewer k-points, on the structure relaxed from parallel spins. With the full k-points, and relaxed only where that promised a gain, this state lies 0.7 meV per Pu below parallel spins. Relaxing this order promised next to no gain, so its structure is the one to which the parallel start relaxed. The list leaves out further states, from −0.4 up."]}}